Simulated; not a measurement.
{"formula": "CsNa2Cu3As2", "space_group": "R-3m", "property": "Bader charges", "method": {"name": "r²SCAN, with Bader's analysis of the density", "program": "our DFT code", "known_error": "In our tests on over 100 crystals, our DFT code's and VASP's mean charges of an element differed by 0.01 e in the median, and by about 0.3 e at most, in perchlorates, where our DFT code's match a calculation with all the electrons."}, "notes": ["A Bader charge is not an oxidation state: in a salt it's usually smaller, and in an alloy it also counts how the atoms share the space.", "Our own script averages the atoms' charges, and gives any maximum of the density on a bond between two like atoms of a non-metal or metalloid to those atoms."], "structure": {"cell": {"a": 5.262, "c": 24.19}, "sites": [["Cs", "3a", 0, 0, 0], ["Na", "6c", 0, 0, 0.4324], ["Cu", "9d", 0.5, 0, 0.5], ["As", "6c", 0, 0, 0.2412]], "relaxed_in": "r²SCAN", "starting_structure": "a calculated one, made by putting other elements into a structure from the Materials Project or the Crystallography Open Database and relaxing it with the learned potential PET-OMat"}, "values": {"mean_charges_e": {"Cs": 0.71, "Na": 0.82, "Cu": -0.06, "As": -1.08}, "mean_basin_volumes_Å3": {"Cs": 40.8, "Na": 10.6, "Cu": 18.4, "As": 38.1}}, "ground_state": {"method": "r²SCAN", "program": "our DFT code", "energy_above_hull_meV_per_atom": 0, "magnetic_order": "none"}, "notes_on_the_results": {"notes": ["The remaining notes are on the crystal's structure and ground state.", "At its size, the gap in r²SCAN is typically 20 to 40% too narrow, by our tests, and can be under half the real one."]}, "run_times": {"this_property": ["Our DFT code, r²SCAN single point with Bader charges (8 atoms, 196 k-points): 17 s on 4 vCPUs (Intel Xeon)."]}}